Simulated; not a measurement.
{"formula": "K2CmF6", "space_group": "Immm", "property": "relaxed structure and formation energy", "method": {"name": "r²SCAN", "program": "dft", "known_error": "On compounds of Pa to Cm in our tests, with or without rVV10, it missed over 50 measured formation enthalpies by 0.07 to 0.08 eV per atom and 147 volumes by 2.2% on average."}, "notes": ["DFT took every step of the relaxation. No distortion of lower symmetry was looked for, except any that an order of spins or orbitals brings, so the crystal may be unstable against one.", "The values with spin–orbit coupling rest on a further run, with no atom moved and the spins started along c. All the others leave it out. With Pa to Cm we haven't tested the coupling's effect on the formation energy against measurement, and it can differ much between functionals and between programs.", "The hull is built from a list of measured and predicted phases of these elements, in the same method. Most of those were relaxed by a learned potential and then loosely by DFT, which in a few left the potential's cell as it was.", "In our tests the cohesive energies of Th to Cm missed by up to 1 eV per atom.", "The density takes Cm's mass number as 247.", "A label such as F1 counts that element's sites, in the structure's order.", "The formation energy is relative to bcc K, antiferromagnetic distorted double hcp Cm and F₂ molecules.", "Nearly all the compounds of Cm from which the hull is built are copies of like elements' compounds, so a missing competing phase is likelier than usual.", "A partly filled 5f shell has several states in r²SCAN, and a calculation can end in one that is up to 0.1 eV per atom above the lowest, with another gap and another ranking of the magnetic orders.", "The moments on curium are the spins alone, without the orbital moment, which opposes the spin and is usually as large or larger. The real moments on curium, and their order, may be quite different, or they may vanish.", "Curium has no stable isotope, so this crystal is radioactive.", "r²SCAN can choose the wrong magnetic order, or give one to a crystal that really has none."], "caution": "Some of these results are doubtful; see the notes after them.", "structure": {"cell": {"a": 4.027, "b": 6.062, "c": 12.314}, "sites": [["K", "4i", 0, 0, 0.3328], ["Cm", "2a", 0, 0, 0], ["F", "4h", 0, 0.2963, 0.5], ["F", "8l", 0, 0.2177, 0.1413]], "relaxed_in": "r²SCAN", "before_relaxation": {"source": "a calculated one, made by putting other elements into a structure from the Materials Project or the Crystallography Open Database, with its cell estimated from like compounds, by learned potentials and a fit to DFT's volumes", "space_group": "Immm", "cell": {"a": 3.993, "b": 6.028, "c": 12.153}, "sites": [["K", "4i", 0, 0, 0.331], ["Cm", "2a", 0, 0, 0], ["F", "4h", 0, 0.2975, 0.5], ["F", "8l", 0, 0.2213, 0.1414]]}}, "values": {"formation_energy_eV_per_atom": -3.376, "energy_above_hull_meV_per_atom": 0, "cohesive_energy_eV_per_atom": 4.57, "band_gap_eV": 0.61, "gap_is_direct": false, "least_direct_gap_eV": 0.63, "density_g_per_cm3": 4.85, "volume_Å3_per_atom": 16.7, "magnetic_order": "ferromagnetic", "kind_of_order_is_decided_in_this_method": false, "net_moment_μB_per_formula_unit": 6.0, "formation_energy_with_spin_orbit_eV_per_atom": -3.396, "band_gap_with_spin_orbit_eV": 0.58, "dimensions_of_bonding": 3, "is_polar": false, "nearest_neighbours_Å": {"Cm–F": 2.18, "K–F": 2.66}, "neighbours": {"K": "8 F (4 at 2.66, 2 at 2.70 and 2 at 2.73 Å) [distorted KF₈ cube]", "Cm": "8 F (4 at 2.18 and 4 at 2.36 Å) [CmF₈ cube]", "F1": "2 Cm at 2.36 Å (117° apart) and 2 K at 2.73 Å", "F2": "1 Cm at 2.18 Å and 3 K (2 at 2.66 and 1 at 2.70 Å)"}, "lowest_mixture_of_other_formulas": [{"formula": "K3CmF7", "space_group": "Cm", "share_of_atoms": 0.489, "formation_energy_eV_per_atom": -3.282, "structure_is_by_analogy": true}, {"formula": "K3CmF8", "space_group": "I4/mmm", "share_of_atoms": 0.267, "formation_energy_eV_per_atom": -3.035, "structure_is_by_analogy": true}, {"formula": "KCm2F8", "space_group": "C2/m", "share_of_atoms": 0.244, "formation_energy_eV_per_atom": -3.743, "structure_is_by_analogy": true}], "energy_above_that_mixture_meV_per_atom": -47}, "notes_on_the_results": {"notes": ["The lowest orders that were compared lie within 1 meV per magnetic atom of each other, so in this method the crystal would order only below about 10 K, if at all, unless other pairs of spins couple more strongly.", "Through its 8 F, Cm shares edges with 2 Cm. That count leaves out K.", "Another structure of this formula, one built by analogy with a form of K₂CeF₆, in space group P-62m, lies 44 meV per atom above the crystal.", "The relaxed crystal is itself among the listed phases, one built by analogy with a form of K₂UF₆.", "The magnetic order is undecided, since the lowest states are too close to rank with confidence.", "The gap depends on the order: in r²SCAN and on the same k-points, another state, with opposed spins and no net moment, has a gap that is 0.05 eV wider.", "The band gap is indirect, from a point near k = (0, 0.28, 0) to a point near k = (0, 0.54, 0). At their nearest, the two edges' k-points lie 0.27 Å⁻¹ apart. Both edges of the gap belong to the majority spin. The least direct gap within one spin lies at a point near k = (0, 0.45, 0). r²SCAN puts the filled 5f levels of curium too high and the empty ones too low, so the real gap may be much wider than r²SCAN's, as it was by 1.5 to 2 eV in our tests of three dioxides. Here k is in the reciprocal axes of the conventional cell.", "Spin–orbit coupling changes the gap by at most a third, and on average narrows the direct gaps by under a third of the least one, so the bands are taken not to be inverted by it."]}, "run_times": {"relaxation_and_ground_state": ["r²SCAN single point, 9 runs (spin-polarised): from 16 s (9 atoms, 64 k-points) to 46 s (9 atoms, 324 k-points) on 4 vCPUs, summing to 4.3 min.", "r²SCAN single point (18 atoms, 162 k-points, spin-polarised): 19 s on 16 vCPUs (Intel Xeon).", "r²SCAN relaxation (9 atoms, 128 k-points, spin-polarised, 5 steps): 24 s on 16 vCPUs (AMD EPYC).", "r²SCAN single point with band energies (9 atoms, 324 k-points, bands at 165 k-points, spin-polarised): 20 s on 16 vCPUs (AMD EPYC).", "r²SCAN single point with band energies, 2 runs (9 atoms, bands at 15 k-points, spin-polarised): 26 s (72 k-points) and 53 s (324 k-points) on 4 vCPUs (Intel Xeon).", "r²SCAN+SOC single point with band energies, 2 runs (9 atoms, 72 k-points): 38 s (bands at 15 k-points) and 72 s (with a search for the band edges over many further k-points) on 16 vCPUs.", "Together these used 69 vCPU-minutes."]}}